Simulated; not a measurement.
{"material": "amorphous SiO₂/largely crystalline HfO₂ with an oxide layer of 50% Li and 50% Ti", "family": "dipole layers between amorphous silica and largely crystalline hafnia", "design": {"dopant": "Li", "codopant": "Ti", "share": 50}, "added_cations_1e14_per_cm2": {"Li": 3.63, "Ti": 3.63}, "method": "Learned potentials made this structure. NEP89 quenched the two films, and PET-MAD relaxed them, and then, with every mass set to 25 u, melted the middle of the stack at 5000 K, held it at 3200 K for 4.5 ps, cooled it to 1400 K in 9 ps and then to 100 K, and relaxed it. r²SCAN at 500 eV (PAW, Γ point, dipole correction) then relaxed it for up to 12 steps, towards 0.12 eV/Å. Atoms tagged 0 stayed where the potentials put them, and those tagged 2 moved as one body. The undoped stacks' and crystalline oxides' values were calculated beforehand in the DFT code, with the same PAW files. A threshold shift is the vacuum step of a blank, which is the same stack with a layer of HfO₂, less this stack's.", "check_against_measurements": "This method missed its check: for six elements, differences between mean shifts were 0.32 V off, where 0.25 was allowed and predicting no change gives 0.44. That supports a large change's direction, and not its size. The other quantities are unchecked. No measured shift was compared for Li. Measured with Ti alone, in other stacks: about +0.25 V for 1 nm of its oxide (Maeng et al., Applied Physics Letters 96, 082905, 2010).", "limits": "There is no silicon channel, gate metal or fixed charge, and the layer was put at the interface by hand. The potentials have no explicit long-range electrostatics. PET-MAD's energies favour large dipoles more than r²SCAN's do, so it probably exaggerates differences between layers. The slab's free faces can set its gap. The melt's height is fixed by an assumed volume for each oxide, which the added thickness mostly repeats.", "note": "This is one small glass. Its step scatters from glass to glass by 0.6 to 1.2 V, depending on the layer, so only the mean of many is a prediction. A state's shares are as the DFT code divides it among the atoms, and another division would give other shares.", "zero_of_the_shifts": "The blank only adds HfO₂ to HfO₂, which should shift nothing, yet its vacuum step lies 0.26 ± 0.05 V from that of the stack with no layer, for an unknown cause. So the zero of these shifts is unsure by about that much, and those from the blank were mostly more negative than the measured ones.", "threshold_shift_of_all_cells_V": {"mean": -0.652, "standard_error": 0.075, "cells": 128, "mean_from_the_stack_with_no_layer": -0.387}, "r2SCAN": {"vacuum_step_hafnia_less_silica_eV": -1.006, "slab_gap_eV": 2.87, "highest_filled_state_shares": {"O": 0.95, "Si": 0.0, "Hf": 0.05, "Li": 0.0, "Ti": 0.0}, "lowest_empty_state_shares": {"O": 0.22, "Si": 0.0, "Hf": 0.05, "Li": 0.0, "Ti": 0.73}, "threshold_shift_V": -0.049, "largest_force_left_eV_per_angstrom": 0.097, "dopants": {"Li": {"effective_coordination_number": 3.01, "oxygen_bond_angstrom": 2.009, "share_of_its_oxygens_on_Si": 0.46, "share_of_its_oxygens_on_Hf": 0.69}, "Ti": {"effective_coordination_number": 4.21, "oxygen_bond_angstrom": 1.86, "share_of_its_oxygens_on_Si": 0.27, "share_of_its_oxygens_on_Hf": 0.6}}, "Si_O_Si_bridges": 43, "oxygens_on_one_Si": 11, "O_O_bonds": 0}, "structure_from_the_learned_potentials": {"cell_angstrom": [10.5, 10.5, 28.0], "elements": "O Si O O O Si Si Si Si O O Si O O Si O O Si O O O Si O O O O O Si Si Si O O O O O Si O Si O Si O O O Si Si O O O Si Si O O Si O Si O O O O O O Si O O Si O O O O O O Si Hf O O Hf O Hf O Hf O O Hf O Hf O O O O O Hf Hf Hf O O Hf O O O Hf O Hf O Hf O O O O Hf Hf Hf Hf O Hf O O O Hf O O O O O Hf O Hf O O O O Hf O O O O Hf O O O O O Hf O O O Li O Li O Ti Ti O O Li O O Ti Li O O O Ti", "tags": "000101101000011110101101111000110100010111000001100111101000011001010111222211211122221111112221221122221111221112222112212122111112211121222211111111111111111111", "positions_angstrom": [[9.705, 2.914, 5.296], [5.353, 4.503, 6.707], [2.316, 9.972, 5.821], [5.944, 3.749, 10.653], [0.91, 6.389, 7.637], [0.669, 7.537, 11.39], [5.694, 2.414, 15.156], [0.956, 6.766, 6.037], [1.999, 9.93, 11.991], [6.154, 0.969, 7.902], [7.594, 1.298, 5.734], [10.492, 2.656, 8.446], [0.578, 3.699, 7.351], [6.557, 6.22, 10.095], [4.832, 2.577, 10.903], [1.375, 7.322, 9.937], [2.99, 3.247, 16.735], [9.18, 1.547, 6.073], [5.514, 10.163, 10.116], [6.654, 5.392, 6.328], [0.927, 3.883, 11.693], [2.906, 3.292, 15.127], [1.204, 1.643, 8.824], [0.003, 3.437, 16.766], [1.765, 8.333, 12.298], [5.664, 2.974, 16.687], [0.209, 6.091, 11.965], [7.882, 5.614, 7.333], [3.874, 9.891, 6.357], [2.011, 6.292, 8.822], [3.397, 10.344, 12.631], [9.231, 6.055, 10.077], [5.508, 2.968, 6.19], [7.064, 2.958, 14.422], [10.183, 0.298, 5.723], [0.75, 9.684, 6.286], [4.953, 0.424, 5.655], [7.968, 6.956, 9.612], [9.308, 1.839, 7.671], [2.436, 4.394, 11.256], [9.837, 0.057, 9.859], [3.448, 3.146, 11.475], [0.666, 5.363, 5.214], [6.073, 1.426, 6.337], [3.725, 6.947, 6.52], [9.153, 5.271, 6.488], [5.13, 4.514, 8.328], [2.314, 4.94, 9.703], [9.972, 4.767, 10.95], [10.303, 4.247, 6.03], [4.221, 5.457, 6.062], [10.017, 3.583, 9.713], [0.851, 0.104, 9.243], [9.915, 8.584, 11.503], [6.306, 4.732, 9.436], [3.804, 10.355, 7.922], [3.044, 5.486, 12.29], [2.442, 7.147, 5.584], [4.506, 8.368, 6.282], [0.769, 9.697, 7.92], [0.193, 8.203, 5.82], [6.207, 0.049, 11.568], [7.85, 0.088, 11.464], [7.91, 7.113, 7.984], [4.909, 0.551, 8.871], [1.924, 2.305, 14.42], [7.689, 4.542, 8.554], [4.352, 1.903, 9.522], [3.37, 6.848, 8.116], [1.912, 10.161, 10.376], [7.889, 8.487, 10.082], [8.898, 9.582, 10.739], [0.852, 6.573, 22.347], [0.844, 2.571, 20.779], [0.852, 5.096, 20.963], [4.35, 1.319, 22.36], [6.288, 1.336, 18.674], [2.664, 9.711, 17.198], [2.602, 5.423, 22.779], [0.807, 2.452, 18.538], [9.9, 2.236, 14.226], [6.513, 6.747, 18.06], [6.1, 3.983, 21.253], [6.102, 0.171, 22.786], [0.848, 1.316, 22.359], [7.848, 10.35, 20.965], [7.816, 9.491, 17.192], [2.544, 3.219, 19.195], [2.375, 9.086, 19.146], [1.083, 5.608, 17.913], [6.06, 5.028, 17.351], [4.389, 2.648, 18.513], [7.85, 6.572, 22.35], [4.347, 7.82, 20.772], [0.85, 10.351, 20.958], [4.321, 5.777, 13.86], [2.599, 2.613, 22.734], [7.845, 2.573, 20.774], [10.123, 10.433, 15.376], [9.744, 10.381, 17.348], [6.103, 7.862, 22.727], [7.849, 1.321, 22.358], [4.351, 10.348, 20.971], [2.6, 3.981, 21.258], [9.565, 1.339, 18.857], [8.358, 1.649, 16.673], [4.422, 3.203, 14.421], [5.629, 1.556, 11.88], [6.1, 9.234, 21.255], [9.599, 9.237, 21.244], [5.878, 10.324, 17.413], [2.923, 5.523, 16.951], [8.033, 4.264, 17.19], [4.351, 6.567, 22.354], [2.594, 7.865, 22.725], [9.592, 2.617, 22.736], [7.846, 7.822, 20.765], [0.907, 7.661, 18.598], [4.558, 9.192, 16.364], [9.601, 5.428, 22.777], [4.349, 5.096, 20.964], [6.225, 3.81, 19.103], [9.6, 7.868, 22.715], [4.364, 9.679, 14.262], [4.347, 2.569, 20.774], [2.599, 9.234, 21.25], [4.374, 7.697, 13.85], [9.668, 3.899, 19.157], [3.974, 0.738, 17.869], [6.033, 9.114, 19.053], [7.825, 8.071, 18.667], [9.601, 0.173, 22.775], [6.1, 5.421, 22.778], [9.673, 9.049, 19.107], [6.24, 5.61, 13.225], [7.871, 2.512, 18.563], [2.596, 0.171, 22.778], [2.494, 4.911, 14.886], [7.85, 5.1, 20.962], [0.852, 7.822, 20.761], [6.097, 2.614, 22.729], [9.598, 3.985, 21.258], [4.243, 4.928, 18.259], [2.795, 7.439, 17.384], [1.223, 0.826, 17.516], [4.636, 7.623, 18.888], [8.855, 4.81, 14.656], [0.982, 5.085, 13.432], [0.672, 8.858, 17.069], [9.034, 2.969, 15.524], [9.759, 4.989, 17.715], [0.813, 0.345, 12.681], [5.907, 9.551, 12.795], [0.032, 2.247, 12.353], [2.45, 10.169, 15.131], [4.801, 5.663, 15.857], [0.925, 0.7, 14.497], [5.987, 7.681, 12.549], [8.769, 4.218, 11.936], [9.339, 6.712, 18.154], [5.531, 0.801, 15.212], [7.692, 4.465, 13.388]]}, "structure_after_r2SCAN": {"cell_angstrom": [10.5, 10.5, 28.0], "elements": "O Si O O O Si Si Si Si O O Si O O Si O O Si O O O Si O O O O O Si Si Si O O O O O Si O Si O Si O O O Si Si O O O Si Si O O Si O Si O O O O O O Si O O Si O O O O O O Si Hf O O Hf O Hf O Hf O O Hf O Hf O O O O O Hf Hf Hf O O Hf O O O Hf O Hf O Hf O O O O Hf Hf Hf Hf O Hf O O O Hf O O O O O Hf O Hf O O O O Hf O O O O Hf O O O O O Hf O O O Li O Li O Ti Ti O O Li O O Ti Li O O O Ti", "tags": "000101101000011110101101111000110100010111000001100111101000011001010111222211211122221111112221221122221111221112222112212122111112211121222211111111111111111111", "positions_angstrom": [[9.705, 2.914, 5.296], [5.353, 4.503, 6.707], [2.316, 9.972, 5.821], [5.922, 3.764, 10.657], [0.91, 6.389, 7.637], [0.658, 7.544, 11.384], [5.633, 2.455, 15.027], [0.956, 6.766, 6.037], [1.988, 9.937, 11.944], [6.154, 0.969, 7.902], [7.594, 1.298, 5.734], [10.492, 2.656, 8.446], [0.578, 3.699, 7.351], [6.561, 6.225, 10.084], [4.815, 2.582, 10.894], [1.382, 7.306, 9.946], [2.942, 3.272, 16.597], [9.18, 1.547, 6.073], [5.518, 10.166, 10.109], [6.654, 5.392, 6.328], [0.91, 3.916, 11.654], [2.848, 3.328, 14.992], [1.204, 1.643, 8.824], [-0.07, 3.481, 16.621], [1.747, 8.351, 12.291], [5.613, 3.014, 16.555], [0.166, 6.111, 11.961], [7.882, 5.614, 7.333], [3.874, 9.891, 6.357], [2.011, 6.292, 8.822], [3.394, 10.375, 12.537], [9.24, 6.07, 10.046], [5.508, 2.968, 6.19], [7.006, 2.979, 14.295], [10.183, 0.298, 5.723], [0.75, 9.684, 6.286], [4.953, 0.424, 5.655], [7.968, 6.967, 9.605], [9.308, 1.839, 7.671], [2.422, 4.396, 11.206], [9.832, 0.069, 9.848], [3.425, 3.147, 11.454], [0.666, 5.363, 5.214], [6.073, 1.426, 6.337], [3.725, 6.947, 6.52], [9.153, 5.271, 6.488], [5.13, 4.514, 8.328], [2.303, 4.913, 9.648], [9.96, 4.783, 10.925], [10.303, 4.247, 6.03], [4.221, 5.457, 6.062], [10.01, 3.588, 9.695], [0.843, 0.107, 9.232], [9.908, 8.595, 11.487], [6.305, 4.735, 9.435], [3.804, 10.355, 7.922], [3.023, 5.522, 12.196], [2.442, 7.147, 5.584], [4.506, 8.368, 6.282], [0.769, 9.697, 7.92], [0.193, 8.203, 5.82], [6.208, 0.068, 11.555], [7.85, 0.107, 11.451], [7.91, 7.113, 7.984], [4.909, 0.551, 8.871], [1.871, 2.334, 14.289], [7.689, 4.542, 8.554], [4.349, 1.905, 9.512], [3.37, 6.848, 8.116], [1.915, 10.128, 10.329], [7.887, 8.498, 10.077], [8.892, 9.596, 10.73], [0.773, 6.6, 22.202], [0.765, 2.598, 20.634], [0.773, 5.123, 20.818], [4.271, 1.346, 22.214], [6.212, 1.373, 18.546], [2.591, 9.764, 17.072], [2.523, 5.45, 22.634], [0.72, 2.499, 18.399], [9.841, 2.251, 14.102], [6.442, 6.789, 17.918], [6.021, 4.01, 21.108], [6.023, 0.198, 22.64], [0.77, 1.343, 22.214], [7.769, 10.377, 20.82], [7.747, 9.524, 17.061], [2.458, 3.267, 19.043], [2.29, 9.132, 19.001], [0.996, 5.641, 17.77], [5.983, 5.067, 17.231], [4.307, 2.685, 18.376], [7.772, 6.599, 22.204], [4.268, 7.847, 20.626], [0.771, 10.378, 20.812], [4.296, 5.815, 13.767], [2.52, 2.64, 22.588], [7.766, 2.6, 20.628], [10.024, 10.44, 15.234], [9.672, 10.414, 17.213], [6.024, 7.889, 22.582], [7.771, 1.348, 22.212], [4.272, 10.374, 20.825], [2.521, 4.008, 21.112], [9.489, 1.377, 18.715], [8.29, 1.685, 16.546], [4.37, 3.253, 14.288], [5.621, 1.568, 11.87], [6.021, 9.261, 21.11], [9.52, 9.264, 21.098], [5.82, 10.37, 17.292], [2.843, 5.546, 16.836], [7.954, 4.303, 17.063], [4.272, 6.594, 22.209], [2.515, 7.892, 22.579], [9.514, 2.644, 22.59], [7.767, 7.849, 20.619], [0.834, 7.691, 18.453], [4.491, 9.226, 16.262], [9.522, 5.454, 22.632], [4.271, 5.123, 20.819], [6.151, 3.846, 18.962], [9.522, 7.895, 22.569], [4.321, 9.712, 14.176], [4.268, 2.596, 20.629], [2.52, 9.26, 21.104], [4.335, 7.728, 13.762], [9.589, 3.946, 19.01], [3.898, 0.781, 17.735], [5.964, 9.153, 18.918], [7.754, 8.104, 18.526], [9.523, 0.2, 22.63], [6.022, 5.448, 22.632], [9.601, 9.082, 18.962], [6.218, 5.674, 13.155], [7.789, 2.552, 18.428], [2.517, 0.198, 22.633], [2.431, 4.943, 14.767], [7.771, 5.127, 20.817], [0.774, 7.849, 20.615], [6.018, 2.64, 22.583], [9.52, 4.012, 21.113], [4.168, 4.96, 18.135], [2.718, 7.459, 17.268], [1.136, 0.89, 17.336], [4.564, 7.658, 18.741], [8.785, 4.839, 14.563], [0.997, 5.133, 13.374], [0.609, 8.901, 16.934], [8.975, 2.993, 15.396], [9.67, 5.035, 17.562], [0.795, 0.365, 12.596], [5.908, 9.571, 12.779], [0.031, 2.272, 12.274], [2.379, 10.19, 15.002], [4.726, 5.702, 15.752], [0.852, 0.722, 14.411], [6.011, 7.711, 12.572], [8.735, 4.22, 11.869], [9.27, 6.765, 17.984], [5.459, 0.847, 15.089], [7.633, 4.491, 13.291]]}, "run_times": ["melt and quench of 2 cells with the learned potential PET-MAD, 64 runs (162 atoms): 2,114 to 5,623 s each on 4 vCPUs (AMD EPYC, Intel Xeon).", "r²SCAN relaxation, 128 runs (162 atoms): 72 to 1,006 s each on 16 vCPUs (AMD EPYC, Intel Xeon).", "HSE06 single point, 4 runs (162 atoms): 407 to 1,090 s each on 16 vCPUs (AMD EPYC, Intel Xeon)."]}